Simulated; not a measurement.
{"conductor": "OsSi (CsCl type)", "space_group": "Pm-3m (221)", "shape": "a free-standing (111) film with both faces ending in Si", "atoms_in_the_bare_cut's_repeat": "Os4Si5", "nominal_thickness_nm_at_r²SCAN's_lattice": 0.76, "series": ["The (111) films of OsSi (CsCl type) with both faces ending in Si", "Conductors' bare films of about 0.7 nm in thickness"], "about": "The ballistic conductance counts the channels that are open along the current, with the atoms at rest. It's the most that this perfect periodic structure could pass, with ideal contacts, and isn't a resistivity: a real line conducts far less once it's longer than a mean free path, and roughness can scatter its surface's states most.", "method": "Plane-wave PAW DFT in VASP, in r²SCAN, PBEsol, RPBE and PBEsol+SOC, at 450 eV, with the datasets Si and Os, about 15 Å of vacuum and no dipole correction. The structure is r²SCAN's, and in PBEsol and RPBE it's scaled evenly to that method's own bulk volume, without being relaxed again. PBEsol+SOC adds spin–orbit coupling to PBEsol's converged potential, without further self-consistency. The self-consistent run, which gives the work function, has a Gaussian smearing of 0.06 eV, and k-points that span 60 Å or more. In its fixed potential we took the bands and their slopes at 592 k-points in r²SCAN, on a mesh that is 4 times as fine near the Fermi level. Our own script then continued each level linearly across its cell of that mesh, found the chemical potential at 300 K, and averaged the number of open channels over the electrons' energies. The bulk's values are calculated likewise, along the same direction. The nominal thickness is that of a layer that holds the conductor's atoms at the bulk's mean volume for an atom. The excess energy is at 0 K, over as much of the bulk crystal as its atoms make, with the rest as diamond Si. That is a lower bound, as the conductor may form a richer compound before it can stand beside that element. 1 fΩ m² is 10⁻¹⁵ Ω m², and one quantum is 77.5 µS.", "structure_found_by": "It's a flat cut through the crystal. It keeps r²SCAN's bulk lattice along its plane, in the shortest repeat. PBEsol relaxed all its atoms, both as cut and from a shaken start with no symmetry. The shaken one ended no lower, to within 5 meV, so r²SCAN then relaxed the other. Longer repeats and other packings weren't searched, so it needn't be the lowest form, and a real film might reconstruct or break up. r²SCAN's relaxation has 0.1 eV of smearing, and k-points that span 40 Å or more. With those it also tried a start with parallel moments and one with mixed signs. No moment of 0.1 μB stayed that lowers the cell by 3 meV, so the final runs start with no spin.", "tests": "Our sums gave free electrons' exact conductance within 1% in one, two and three dimensions, but they can miscount at a node or a small gap, usually upwards, unless the mesh there is very fine. Several metals' bulk conductances are within about 1% of those that a second code, our DFT code, gave by another method, and CoSi's and CuAl2's within 3%. A finer mesh moved most tested bulks' by at most about 1%. In seven films, of Cu, Ru, Mo, NiAl, MoP, CoSi and NbAs, a cutoff of 600 eV, 5 Å more vacuum, denser k-points or a finer mesh for the bands moved r²SCAN's conductance by at most 1.1%, its excess energy by 0.4% and its work function by 0.03 eV (0.7%). ", "lab_check": "The conductance hasn't been checked against measurements. The work functions missed our check, on 24 clean faces of ten elements, in films of 1.5 nm or more, against Derry, Kern and Worth's recommended values (as arXiv:1902.07811 quotes them). On average r²SCAN's were 0.28 eV (5.9%) off, PBEsol's 0.20 eV (4.2%) and RPBE's 0.41 eV (8.7%), mostly too low, where our mark was 5%. Their changes between faces were 38 to 43% off, against a mark of 35%, though about 89% had the right sign.", "results": {"r²SCAN": {"ballistic_conductance_along": {"[10-1]": {"in_quanta_of_2e2_over_h_per_nm_of_width": 5.91, "per_area_of_the_cross_section_per_fOhm_m2": 0.6, "the_bulk's_per_fOhm_m2": 0.457, "over_the_bulk's": 1.31, "quanta_with_the_chemical_potential_shifted_by_eV": {"-0.2": 7.13, "-0.1": 6.1, "+0.1": 5.93, "+0.2": 4.39}, "conductivity_over_the_bulk's_if_all_states_had_one_lifetime": 0.767}, "[1-21]": {"in_quanta_of_2e2_over_h_per_nm_of_width": 6.12, "per_area_of_the_cross_section_per_fOhm_m2": 0.62, "the_bulk's_per_fOhm_m2": 0.463, "over_the_bulk's": 1.34, "quanta_with_the_chemical_potential_shifted_by_eV": {"-0.2": 7.32, "-0.1": 6.29, "+0.1": 6.12, "+0.2": 4.5}, "conductivity_over_the_bulk's_if_all_states_had_one_lifetime": 0.767}}, "density_of_states_at_the_chemical_potential_per_eV_and_atom_of_the_conductor": 0.313, "the_bulk's_density_of_states": 0.127, "work_function_eV": 5.24, "excess_energy_eV_per_atom": 0.324, "excess_energy_per_nominal_surface_J_m2": 1.56}, "PBEsol": {"lengths_scaled_by": 0.9995, "ballistic_conductance_along": {"[10-1]": {"in_quanta_of_2e2_over_h_per_nm_of_width": 6.47, "per_area_of_the_cross_section_per_fOhm_m2": 0.657, "the_bulk's_per_fOhm_m2": 0.47, "over_the_bulk's": 1.4, "quanta_with_the_chemical_potential_shifted_by_eV": {"-0.2": 7.88, "-0.1": 6.66, "+0.1": 5.53, "+0.2": 4.11}, "conductivity_over_the_bulk's_if_all_states_had_one_lifetime": 0.738}, "[1-21]": {"in_quanta_of_2e2_over_h_per_nm_of_width": 6.67, "per_area_of_the_cross_section_per_fOhm_m2": 0.677, "the_bulk's_per_fOhm_m2": 0.477, "over_the_bulk's": 1.42, "quanta_with_the_chemical_potential_shifted_by_eV": {"-0.2": 8.05, "-0.1": 6.84, "+0.1": 5.69, "+0.2": 4.21}, "conductivity_over_the_bulk's_if_all_states_had_one_lifetime": 0.738}}, "density_of_states_at_the_chemical_potential_per_eV_and_atom_of_the_conductor": 0.429, "the_bulk's_density_of_states": 0.135, "work_function_eV": 5.15, "excess_energy_eV_per_atom": 0.341, "excess_energy_per_nominal_surface_J_m2": 1.64}, "RPBE": {"lengths_scaled_by": 1.0104, "ballistic_conductance_along": {"[10-1]": {"in_quanta_of_2e2_over_h_per_nm_of_width": 6.51, "per_area_of_the_cross_section_per_fOhm_m2": 0.654, "the_bulk's_per_fOhm_m2": 0.481, "over_the_bulk's": 1.36, "quanta_with_the_chemical_potential_shifted_by_eV": {"-0.2": 7.93, "-0.1": 6.83, "+0.1": 5.19, "+0.2": 3.99}, "conductivity_over_the_bulk's_if_all_states_had_one_lifetime": 0.682}, "[1-21]": {"in_quanta_of_2e2_over_h_per_nm_of_width": 6.68, "per_area_of_the_cross_section_per_fOhm_m2": 0.671, "the_bulk's_per_fOhm_m2": 0.487, "over_the_bulk's": 1.38, "quanta_with_the_chemical_potential_shifted_by_eV": {"-0.2": 8.06, "-0.1": 7.0, "+0.1": 5.29, "+0.2": 4.09}, "conductivity_over_the_bulk's_if_all_states_had_one_lifetime": 0.682}}, "density_of_states_at_the_chemical_potential_per_eV_and_atom_of_the_conductor": 0.48, "the_bulk's_density_of_states": 0.145, "work_function_eV": 5.03, "excess_energy_eV_per_atom": 0.276, "excess_energy_per_nominal_surface_J_m2": 1.3}, "PBEsol+SOC": {"lengths_scaled_by": 0.9995, "ballistic_conductance_along": {"[10-1]": {"in_quanta_of_2e2_over_h_per_nm_of_width": 5.68, "per_area_of_the_cross_section_per_fOhm_m2": 0.577, "the_bulk's_per_fOhm_m2": 0.342, "over_the_bulk's": 1.69, "quanta_with_the_chemical_potential_shifted_by_eV": {"-0.2": 7.06, "-0.1": 6.63, "+0.1": 4.72, "+0.2": 4.14}, "conductivity_over_the_bulk's_if_all_states_had_one_lifetime": 1.01}, "[1-21]": {"in_quanta_of_2e2_over_h_per_nm_of_width": 5.84, "per_area_of_the_cross_section_per_fOhm_m2": 0.593, "the_bulk's_per_fOhm_m2": 0.343, "over_the_bulk's": 1.73, "quanta_with_the_chemical_potential_shifted_by_eV": {"-0.2": 7.15, "-0.1": 6.75, "+0.1": 4.9, "+0.2": 4.28}, "conductivity_over_the_bulk's_if_all_states_had_one_lifetime": 1.01}}, "density_of_states_at_the_chemical_potential_per_eV_and_atom_of_the_conductor": 0.387, "the_bulk's_density_of_states": 0.122}}, "agreement_on_the_conductance_per_area": {"[10-1]": {"range_across_methods_as_percent_of_their_mean": 13, "it_is": "above the bulk's in every method"}, "[1-21]": {"range_across_methods_as_percent_of_their_mean": 13, "it_is": "above the bulk's in every method"}}, "inside_the_film": {"about": "In r²SCAN. The shares of the conductance along [10-1] weigh each state by its projections on the atoms' spheres, which favour d orbitals.", "layers": 9, "spacings_of_the_top_layers_in_the_bulk_and_here_A": [[0.849, 0.849], [0.849, 0.643], [0.849, 1.002]], "percent_of_the_conductance_by_layer_from_the_top": [["Si", 4.3], ["Os", 25.7], ["Si", 3.5], ["Os", 16.0], ["Si", 0.9], ["Os", 16.0], ["Si", 3.5], ["Os", 25.7], ["Si", 4.3]]}, "structure_in_r²SCAN": {"repeat_A": [[4.1573, 0.0, 0.0], [2.0786, 3.6003, 0.0]], "currents'_directions": {"[10-1]": [1.0, 0.0, 0.0], "[1-21]": [0.0, -1.0, 0.0]}, "atoms_A": [["Si", 2.079, 1.2, 7.583], ["Os", 4.157, 2.4, 8.432], ["Si", 0.0, 0.0, 9.075], ["Os", 2.079, 1.2, 10.077], ["Si", 4.157, 2.4, 10.9], ["Os", 0.0, 0.0, 11.723], ["Si", 2.079, 1.2, 12.725], ["Os", 4.157, 2.4, 13.368], ["Si", 0.0, 0.0, 14.217]]}, "run_times": ["r²SCAN relaxation of a bulk crystal, in VASP, 4 runs (2 atoms): 11 to 31 s each on 16 vCPUs (AMD EPYC, Intel Xeon).", "r²SCAN bands of a bulk crystal, in VASP (2 atoms): 184 s on 16 vCPUs (Intel Xeon).", "PBEsol relaxation of a bulk crystal, in VASP, 4 runs (2 atoms): 5 to 12 s each on 16 vCPUs (AMD EPYC, Intel Xeon).", "PBEsol bands of a bulk crystal, in VASP (2 atoms): 75 s on 16 vCPUs (AMD EPYC).", "RPBE relaxation of a bulk crystal, in VASP, 4 runs (2 atoms): 6 to 12 s each on 16 vCPUs (AMD EPYC, Intel Xeon).", "RPBE bands of a bulk crystal, in VASP (2 atoms): 102 s on 16 vCPUs (AMD EPYC).", "PBEsol bands with spin–orbit coupling of a bulk crystal, in VASP (2 atoms): 356 s on 16 vCPUs (AMD EPYC).", "PBEsol relaxation of a film, in VASP, 2 runs (9 atoms): 75 to 362 s each on 16 vCPUs (AMD EPYC).", "r²SCAN relaxation of a film, in VASP (9 atoms): 221 s on 16 vCPUs (AMD EPYC).", "r²SCAN single point of a film, in VASP, 2 runs (9 atoms): 144 to 231 s each on 16 vCPUs (AMD EPYC).", "r²SCAN bands of a film, in VASP (9 atoms): 2,241 s on 16 vCPUs (Intel Xeon).", "r²SCAN single point of a bulk crystal, in VASP, 2 runs (2 atoms): 27 to 67 s each on 16 vCPUs (AMD EPYC).", "PBEsol bands of a film, in VASP (9 atoms): 821 s on 16 vCPUs (Intel Xeon).", "PBEsol single point of a bulk crystal, in VASP, 2 runs (2 atoms): 9 to 34 s each on 16 vCPUs (AMD EPYC, Intel Xeon).", "RPBE bands of a film, in VASP (9 atoms): 783 s on 16 vCPUs (Intel Xeon).", "RPBE single point of a bulk crystal, in VASP, 2 runs (2 atoms): 9 to 40 s each on 16 vCPUs (AMD EPYC).", "PBEsol bands with spin–orbit coupling of a film, in VASP (9 atoms): 3,294 s on 16 vCPUs (AMD EPYC)."]}